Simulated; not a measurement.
{"formula": "HoNiSb", "space_group": "F-43m", "property": "the band gap in LAK, TASK, mTASK or HLE17, semilocal stand-ins for a hybrid", "method": {"name": "a meta-GGA made for gaps, starting from the crystal as relaxed in r²SCAN", "program": "VASP 6.6.1", "settings": {"functional": "TASK"}, "run_in": "TASK", "in_general": "Each meta-GGA is self-consistent on the ground state's structure and magnetic order, without spin–orbit coupling. In our tests against measured gaps, mean errors for s–p semiconductors and wide-gap insulators were: TASK +0.1 and −0.5 eV, mTASK +0.4 and +0.5, LAK −0.2 and −2.4, HLE17 −0.3 and −1.7, and r²SCAN −0.6 and −2.5. All were low for oxides with empty d shells, and TASK averaged −0.7 in oxides and fluorides. VASP gives the levels, and our own scripts find the band edges. Any check in GPAW calls Libxc through a wrapper of our own for LAK and HLE17, and makes some of its PAW files afresh.", "caveats": ["Our PAW files hold the 4f electrons of Ho in the core, as those of a trivalent ion, so its 4f moments and levels are left out unless a method treats that shell by name."]}, "structure": {"cell": {"a": 6.286}, "sites": [["Ho", "4a", 0, 0, 0], ["Ni", "4c", 0.25, 0.25, 0.25], ["Sb", "4b", 0.5, 0.5, 0.5]], "relaxed_in": "r²SCAN", "starting_structure": "a measured one from the Crystallography Open Database"}, "values": {"band_gap_in_TASK_in_eV": 0.5, "excess_of_the_least_direct_gap_over_the_band_gap_in_TASK_in_eV": 0.92}, "notes_on_the_results": {"notes": ["Band gap in TASK, by VASP, on the structure that r²SCAN gave: 0.50 eV, indirect, from Γ to X. The least direct gap is 1.43 eV, at a point near k = (0.12, 0.03, 0). Here k is in the reciprocal axes of the conventional cell.", "Band gap in r²SCAN itself, by our DFT code in the ground state: 0.40 eV, indirect, from Γ to X."]}, "run_times": {"this_calculation": ["VASP, TASK ground state and band-edge search (3 atoms, 7×7×7 k-mesh): 90 s on 16 vCPUs (AMD EPYC)."]}}